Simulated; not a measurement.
{"formula": "Rb2Cu3FeF12", "space_group": "P1", "property": "relaxed structure and formation energy", "method": {"name": "r²SCAN+U (U = 3 eV on Cu and 2.5 eV on Fe)", "program": "dft", "known_error": "On oxides, oxysalts and halides of mono- and divalent Cu in our tests, each left out of the fit of its elements' energies, it missed measured formation enthalpies by 0.02 eV per atom on average. Its competing phases and elements may have used any of our builds. Put on one zero, their energies agreed within 0.13 meV per atom in nine of ten, but about one magnetic run in fifty ended in another state."}, "notes": ["A learned potential took the relaxation's first steps, and DFT finished it. No distortion of lower symmetry was looked for, except any that an order of spins or orbitals brings, so the crystal may be unstable against one.", "The hull is built from a list of measured and predicted phases of these elements, in the same method. Most of those were relaxed by a learned potential and then loosely by DFT, which in a few left the potential's cell as it was.", "The energies of the metals with a U, and of O₂, F₂ and Cl₂, each have a shift that is fitted to measured formation enthalpies.", "In our tests on fluorides of Cr and Co, the method favoured the metal's higher valence by about 0.2 eV per metal atom, which bears on the energy above the hull.", "A label such as Rb1 counts that element's sites, in the structure's order.", "The formation energy is relative to bcc Rb, Cu's fitted energy, Fe's fitted energy and F₂'s fitted energy.", "Its gap is called direct or indirect in the zone of the magnetic cell, which is twice as large as the crystal's primitive cell and folds its bands.", "In our tests on five chlorides and bromides, the gap in r²SCAN with a U was up to 1.5 eV too narrow. We have tested no fluoride, whose gap may be several eV too narrow.", "r²SCAN+U can choose the wrong magnetic order, or give one to a crystal that really has none.", "Where Cu is beyond divalent, the gap and the moments can be false: r²SCAN with a U gave both to LaCuO₃, whose films are paramagnetic metals (Wang et al., arXiv:2504.07369, 2025).", "With a U, an order of the d orbitals can distort a crystal far more than it really does."], "caution": "Some of these results are doubtful; see the notes after them.", "values": {"formation_energy_eV_per_atom": -2.294, "energy_above_hull_meV_per_atom": 2, "band_gap_eV": 0.94, "gap_is_direct": true, "least_direct_gap_eV": 0.94, "density_g_per_cm3": 3.99, "volume_Å3_per_atom": 14.91, "magnetic_order": "antiferromagnetic", "kind_of_order_is_decided_in_this_method": false, "net_moment_μB_per_formula_unit": 0.0, "dimensions_of_bonding": 3, "is_polar": true, "nearest_neighbours_Å": {"Cu–F": 1.88, "Fe–F": 1.91, "Rb–F": 2.86}, "neighbours": {"Rb1": "11 F at 2.86 to 3.51 Å [1 more F at 3.65 Å]", "Rb2": "13 F at 2.98 to 3.66 Å [2 more F at 3.79 to 3.84 Å]", "Cu1 and Cu3": "6 F at 1.88 to 2.14 Å [CuF₆ octahedron, uneven bonds, angles 84 to 99°]", "Cu2": "6 F (2 at 1.88, 2 at 1.89 and 2 at 1.90 Å) [CuF₆ octahedron, angles 87 to 93°]", "Fe": "6 F (2 at 1.91, 3 at 1.93 and 1 at 1.95 Å) [FeF₆ octahedron, angles 85 to 94°]", "F1 and F4": "1 Fe at 1.91 Å, 1 Cu at 2.12 to 2.14 Å (Fe–F–Cu 129 to 131°) and 2 Rb (1 at 2.98 to 2.99 and 1 at 3.41 to 3.42 Å)", "F2 and F3": "1 Fe at 1.93 Å, 1 Cu at 2.00 to 2.02 Å (Fe–F–Cu 134 to 136°) and 2 Rb at 3.15 to 3.42 Å", "F5": "2 Cu at 1.88 Å (134° apart) and 1 Rb at 3.45 Å", "F6": "2 Cu at 1.88 and 2.11 Å (133° apart) and 2 Rb at 2.98 and 3.26 Å", "F7": "1 Cu at 1.90 Å, 1 Fe at 1.95 Å (Cu–F–Fe 145°) and 1 Rb at 3.07 Å", "F8 and F10": "2 Cu at 1.88 to 2.10 Å (133 to 135° apart) and 2 Rb (1 at 2.92 to 3.04 and 1 at 3.44 to 3.55 Å)", "F9": "2 Cu at 1.89 and 2.02 Å (136° apart) and 2 Rb at 3.08 and 3.38 Å", "F11": "1 Cu at 1.90 Å and 1 Fe at 1.93 Å (Cu–F–Fe 146°)", "F12": "2 Cu at 1.88 and 1.89 Å (138° apart) and 1 Rb at 2.86 Å"}, "shortest_distances_of_other_pairs_Å": {"Cu–Cu": 3.45, "Cu–Fe": 3.62, "Rb–Cu": 3.94}, "lowest_mixture_of_other_formulas": [{"formula": "RbCu2F6", "space_group": "I4_1/amd", "share_of_atoms": 0.5, "formation_energy_eV_per_atom": -2.069, "structure_is_from": "Alexandria"}, {"formula": "RbCuFeF6", "space_group": "Pnma", "share_of_atoms": 0.5, "formation_energy_eV_per_atom": -2.525, "structure_is_by_analogy": true}], "energy_above_that_mixture_meV_per_atom": 2}, "structure": {"cell": {"a": 6.972, "b": 7.233, "c": 7.283, "alpha": 92.57, "beta": 118.18, "gamma": 118.04}, "sites": [["Rb", "1a", 0, 0, 0], ["Rb", "1a", 0.4755, 0.2422, 0.7154], ["Cu", "1a", 0.2365, 0.6493, 0.324], ["Cu", "1a", 0.7318, 0.1509, 0.3188], ["Cu", "1a", 0.7319, 0.6493, 0.3243], ["Fe", "1a", 0.233, 0.6501, 0.8198], ["F", "1a", 0.0033, 0.744, 0.6695], ["F", "1a", 0.0913, 0.5747, 0.9977], ["F", "1a", 0.3831, 0.7393, 0.6488], ["F", "1a", 0.4762, 0.5717, 0.9766], ["F", "1a", 0.4786, 0.5723, 0.3879], ["F", "1a", 0.4849, 0.9913, 0.3872], ["F", "1a", 0.4906, 0.9597, 0.018], ["F", "1a", 0.5887, 0.3222, 0.235], ["F", "1a", 0.8739, 0.9777, 0.3955], ["F", "1a", 0.9707, 0.3087, 0.2423], ["F", "1a", 0.9748, 0.3449, 0.619], ["F", "1a", 0.9887, 0.7192, 0.2648]], "relaxed_in": "r²SCAN+U (U = 3 eV on Cu and 2.5 eV on Fe)", "before_relaxation": {"source": "a guess, made by putting other elements into another crystal's structure, and relaxing or resizing it with learned potentials", "space_group": "R-3m", "cell": {"a": 7.049, "c": 18.347}, "sites": [["Rb", "6c", 0, 0, 0.3782], ["Cu", "9d", 0.5, 0, 0.5], ["Fe", "3a", 0, 0, 0], ["F", "18h", 0.131, 0.869, 0.1891], ["F", "18h", 0.1306, 0.8694, 0.9431]]}}, "notes_on_the_results": {"notes": ["The crystal's relaxation began in space group R-3m with 18 atoms in the primitive cell, and didn't keep that symmetry.", "Through its 6 F, each Cu shares corners with 4 Cu (Cu–F–Cu 133 to 138°) and 2 Fe. Through its 6 F, Fe shares corners with 6 Cu. That count leaves out Rb.", "No other structure of this formula was found to lie lower.", "The magnetic order is undecided, since the lowest states are too close to rank with confidence.", "Occupations of the d shells' natural orbitals, out of 1 for each spin, with U = 3 eV on Cu and 2.5 eV on Fe: Cu3, majority 1.00, 0.99 × 4 and minority 1.00 × 2, 0.99, 0.98, 0.19; Cu1, majority 1.00, 0.99 × 4 and minority 1.00 × 2, 0.99, 0.96, 0.20; Cu2, majority 0.99 × 5 and minority 0.99 × 3, 0.47, 0.40; Fe, majority 0.99 × 4, 0.98 and minority 0.22, 0.19, 0.09, 0.08, 0.07.", "The electrons with a U may settle in several states, and this is the lowest that a search found in this cell. The orbitals with a U have less symmetry than the starting structure, and the atoms were free to follow."]}, "run_times": {"relaxation_and_ground_state": ["The learned potential PET-OMat, first guess at the structure, which DFT may not use (18 atoms): 11 s on 4 vCPUs (AMD EPYC).", "r²SCAN+U single point, 2 runs (18 atoms, 50 k-points, spin-polarised): 22 to 67 s each on 4 vCPUs.", "r²SCAN+U search for the lowest filling of the orbitals, 3 runs (spin-polarised, light settings): from 50 s (18 atoms, 2×2×2 k-mesh) to 7.0 min (18 atoms, 16 k-points) on 4 vCPUs, summing to 8.9 min.", "r²SCAN+U relaxation, 9 runs (spin-polarised): from 19 s (18 atoms, 162 k-points, 5 steps) to 4.8 min (36 atoms, 40 k-points, 13 steps) on 16 vCPUs (Intel Xeon), summing to 14 min.", "r²SCAN+U single point, 11 runs (18 atoms): from 13 s (4×4×4 k-mesh, light settings) to 57 s (48 k-points, spin-polarised, light settings) on 4 vCPUs (Intel Xeon), summing to 5.0 min.", "r²SCAN+U single point, 35 runs (spin-polarised): from 7 s (18 atoms, 4×4×4 k-mesh, light settings) to 5.8 min (36 atoms, 256 k-points) on 16 vCPUs, summing to 20 min.", "r²SCAN+U single point with band energies, 2 runs (36 atoms, 75 k-points, spin-polarised): 82 s (bands at 15 k-points) and 2.8 min (bands at 134 k-points) on 16 vCPUs (Intel Xeon).", "Together these used 11 vCPU-hours."]}}